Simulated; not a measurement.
{"fragment": "CCCC", "formula": "C4", "face": "C54-TiSi₂(111)", "about": "Part of a survey of atoms and small clusters of C, B, Si and P, some with N or O, which a precursor or co-reactant might leave in the thermal atomic layer deposition of TiSi2 on itself. The slab was cut from the crystal at rev-vdW-DF2's lattice (a = 4.805, b = 8.267, c = 8.541 Å), and is 6.9 Å thick, with its lowest 42% of atoms held and Si outermost. In rev-vdW-DF2 it had the lowest surface energy of 26 endings of 9 low-index faces that aren't polar, each in its smallest cell, at chemical potentials midway between those of the film's equilibria with its two neighbouring solids. In rev-vdW-DF2's tests of this slab with Cl, CO and an adatom, a finer k-mesh than the energies' moved an energy of adsorption by up to 0.01 eV (1.1%), a wider cell (where the site was the same) by 0.006 eV (0.5%), and more held layers by 0.04 eV (3.5%), where the percentages are of those energies' mean size. The film is taken to be this form of the crystal, though it may grow in another, or be amorphous.", "method": "Plane-wave PAW DFT. rev-vdW-DF2 made the structures and vibrations, from starts that learned potentials proposed, and r²SCAN+rVV10, optB88-vdW and RPBE are single points on those structures. optB88-vdW is close kin to rev-vdW-DF2, so their agreement shows little, and RPBE has no dispersion, so it binds large fragments too weakly. A star marks what is adsorbed. Each fragment is alone in its cell on a clean face, where a film that grows is crowded and rough. Energies are electronic, with no zero-point energy unless they say so. The slab is Ti24Si48, with its lowest 30 atoms held, in a cell of 1.36 nm² by 20 Å, with a dipole correction. Its k-mesh is 2×2 shifted for structures and 3×3 for energies, which are extrapolated from a Gaussian smearing of 0.2 eV. Each energy had a search for lower electronic states. rev-vdW-DF2's also tested for a magnet, and the other methods have spin only where it found one. Free molecules and solids were relaxed in rev-vdW-DF2 too, in cells and meshes of their own, and each method has one cutoff for them and the slab. Atoms count as bonded within 1.22 times the sum of their covalent radii plus 0.1 Å, and hollows of different stacking aren't told apart. Wavenumbers are with the slab held still, so by the reduced mass the stretch of a bond to one of its atoms is too low, by up to about half where that atom is much the lighter.", "search": "The learned potential PET-MAD relaxed 112 starts, which were made by docking it at random sites. It then tried 64 changes to the lowest. Another learned potential relaxed 144 more starts. DFT relaxed 5 of the proposed structures.", "known_errors": ["Against 9 binding energies of H, O and small molecules on Ru, Rh and Ir, derived from measurements, the mean absolute error was 0.33 eV (29% of the mean size) in rev-vdW-DF2, 0.49 (43%) in r²SCAN+rVV10, 0.33 (29%) in optB88-vdW and 0.29 (25%) in RPBE. In rev-vdW-DF2, all of them were too strong. RPBE's error is mostly that of NH₃ and two alkanes, which it binds too weakly or not at all. In rev-vdW-DF2, 7 differences between them of over 0.2 eV (0.61 on average) were 25% off, and 100% had the right sign. So rev-vdW-DF2 missed our pass mark (0.2 eV and 25%, with differences under 50% off and 85% right in sign). Trends between faces are barely tested. No measured case had a halogen, a precursor or a large ligand, or was on Mo or a compound.", "No measured case had B, Si, P, a bare cluster or a C–C scission, and the error in an energy of formation grows with each atom.", "A random 75 early fragments were searched again, about three times as hard and from another seed. In rev-vdW-DF2 that found a state over 0.1 eV lower (3% of a mean formation energy) in 6 of them, by at most 0.8 eV. The larger ones among them had had about 50 to 65 starts on PET-MAD, where later ones have 112."], "first_starts_that_became_something_else_on_PET-MAD": {"[C]1[C]2[C][C]12*": 1}, "formation_energy_eV": {"reaction": "4 CH4(g) → CCCC* + 8 H2(g)", "rev-vdW-DF2": 6.93, "r²SCAN+rVV10": 7.96, "optB88-vdW": 6.87, "RPBE": 8.28, "range": "1.41 eV, 19% of their mean size (1.09 eV without RPBE)", "signs": "agree"}, "formation_energy_per_atom_eV": {"rev-vdW-DF2": 1.73, "r²SCAN+rVV10": 1.99, "optB88-vdW": 1.72, "RPBE": 2.07}, "in_rev-vdW-DF2": {"bonded": "C to 1 Si and 3 Ti; C to 2 Ti; C to 1 Si and 1 Ti; C to 2 Si and 1 Ti", "bonds_to_the_slab_Å": {"C1–Si(s)": [1.94], "C1–Ti(s)": [2.21, 2.25, 2.54], "C2–Ti(s)": [2.2, 2.39], "C3–Si(s)": [1.88], "C3–Ti(s)": [2.17], "C4–Si(s)": [1.87, 1.94], "C4–Ti(s)": [2.19]}, "own_bonds_Å": {"C1–C2": 1.35, "C2–C3": 1.43, "C3–C4": 1.47}, "bader_charge_e": -3.81, "bader_charges_e": {"C1": -1.12, "C2": -0.42, "C3": -0.76, "C4": -1.51}, "work_function_eV": {"clean": 4.68, "with_it": 4.73}, "d_band_centre_of_the_bonded_atoms_when_clean_eV": 1.1, "largest_move_of_a_slab_atom_Å": 1.1, "wavenumbers_cm-1": "256 268 405 443 494 514 594 608 699 956 1053 1430", "poses_and_their_eV_above_it_on_the_structures_mesh": [["C to 1 Si and 3 Ti; C to 2 Ti; C to 1 Si and 1 Ti; C to 2 Si and 1 Ti", 0.0], ["C to 2 Si and 2 Ti (×2); C to 1 Si and 1 Ti; C to 1 Si and 2 Ti", 0.21], ["C to 2 Si and 2 Ti; C to 1 Si and 1 Ti (×2); C to 2 Si and 1 Ti", 0.32], ["C to 2 Si and 1 Ti; C to 1 Si and 1 Ti; C to 1 Si and 2 Ti; C to 2 Si and 2 Ti", 0.42], ["C to 2 Si and 2 Ti; C to 1 Si and 1 Ti (×3)", 0.62]], "structure_Å": "C1 0.00 0.00 -0.15; C2 0.07 -1.27 0.31; C3 1.00 -2.22 0.82; C4 2.45 -1.97 0.85; Ti(s) -1.14 -1.02 -1.74; Ti(s) 1.66 -1.63 -1.17; Ti(s) -0.97 1.88 -0.89; Si(s) 1.59 1.10 -0.23; Si(s) 0.47 -3.90 0.16; Si(s) 3.45 -3.24 -0.22; Si(s) 3.35 -0.37 0.44"}, "notes_on_the_results": {"doubts": ["It moves an atom of the slab by 1.1 Å, so it doesn't simply lie on the face as that was cut."]}, "run_times": ["a search for a fragment's poses with the learned potential PET-MAD (76 atoms): 766 s on 16 vCPUs (Intel Xeon).", "relaxations with a learned potential, and not DFT (76 atoms): 24 s on one shared H100.", "rev-vdW-DF2 relaxation of a slab, 6 runs (72 to 76 atoms): 25 to 216 s each on 16 vCPUs (AMD EPYC, Intel Xeon).", "rev-vdW-DF2 single point on a slab, with a search for lower electronic states, 3 runs (72 to 76 atoms): 29 to 650 s each on 16 vCPUs (AMD EPYC, Intel Xeon).", "r²SCAN+rVV10 single point on a slab, with a search for lower electronic states, 2 runs (72 to 76 atoms): 90 to 343 s each on 16 vCPUs (AMD EPYC, Intel Xeon).", "optB88-vdW single point on a slab, with a search for lower electronic states, 2 runs (72 to 76 atoms): 29 to 30 s each on 16 vCPUs (AMD EPYC).", "RPBE single point on a slab, with a search for lower electronic states, 2 runs (72 to 76 atoms): 27 to 32 s each on 16 vCPUs (AMD EPYC).", "rev-vdW-DF2 force constants of an adsorbate by finite differences in the DFT code (76 atoms): 288 s on 16 vCPUs (AMD EPYC)."]}